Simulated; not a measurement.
{"formula": "BaAsSe2F", "space_group": "P-1", "property": "one free layer's structure and bands, and the energy to peel it off the crystal", "method": {"name": "r²SCAN+rVV10, with HSE06 for the gap that is marked so", "program": "dft", "known_error": "In our tests its exfoliation energies lay within the wide scatter of measurements for three crystals and 35% under the one measurement for a fourth, the gaps of 11 monolayers were on average a fifth narrower than tunnelling spectra give on a substrate (which itself narrows them), and the ionisation energies of three dichalcogenides were within 0.15 eV of the usual values on a substrate, so that with the narrow gaps their affinities came out 0.4 to 0.6 eV too large, while wide-gap BN's ionisation energy was 1.5 eV too small. Those tests were all without HSE06."}, "notes": ["X lies along the layer's a, and Y along its b.", "The layer's values leave out spin–orbit coupling.", "The layer was relaxed with about 14 Å of vacuum between its images, keeping its symmetry, and wasn't tested for distortions or unstable vibrations. Its cell is converged to about 0.3% by its stress, with any steps made between relaxations in fixed cells.", "The space group and the ground state are the bulk crystal's, as are the sizes of the errors in the later notes, though their warnings about the method hold for the layer too.", "The remaining notes are on the crystal's structure and ground state.", "The gap in r²SCAN+rVV10 is typically 20 to 30% too narrow, by our tests."], "caution": "Some of these results are doubtful; see the notes after them.", "structure": {"free_layer": {"layer_group_in_its_standard_setting": "p2_1/b11", "cell": {"a": 6.13, "b": 6.302, "gamma": 90.0}, "columns": ["element", "x", "y", "height_Å"], "atoms": [["Ba", 0.2467, 0.5039, -1.494], ["Ba", 0.7467, 0.9961, -1.494], ["Ba", 0.2533, 0.0039, 1.494], ["Ba", 0.7533, 0.4961, 1.494], ["As", 0.2987, 0.9453, -5.008], ["As", 0.7987, 0.5547, -5.008], ["As", 0.2013, 0.4453, 5.008], ["As", 0.7013, 0.0547, 5.008], ["Se", 0.1993, 0.5734, -5.247], ["Se", 0.6993, 0.9266, -5.247], ["Se", 0.2469, 0.0027, -2.716], ["Se", 0.7469, 0.4973, -2.716], ["Se", 0.2531, 0.5027, 2.716], ["Se", 0.7531, 0.9973, 2.716], ["Se", 0.3007, 0.0734, 5.247], ["Se", 0.8007, 0.4266, 5.247], ["F", 0.0005, 0.247, -0.036], ["F", 0.5005, 0.253, -0.036], ["F", 0.4995, 0.747, 0.036], ["F", 0.9995, 0.753, 0.036]], "relaxed_in": "r²SCAN+rVV10"}, "bulk_crystal": {"cell": {"a": 6.133, "b": 6.32, "c": 13.485, "alpha": 85.13, "beta": 85.75, "gamma": 89.53}, "sites": [["Ba", "2i", 0.2286, 0.4753, 0.1121], ["Ba", "2i", 0.2719, 0.014, 0.8901], ["As", "2i", 0.2574, 0.6389, 0.6267], ["As", "2i", 0.2501, 0.9799, 0.3727], ["Se", "2i", 0.1415, 0.3481, 0.392], ["Se", "2i", 0.2118, 0.9585, 0.202], ["Se", "2i", 0.285, 0.5291, 0.7957], ["Se", "2i", 0.3445, 1.0137, 0.6264], ["F", "2i", -0.0002, 0.751, 0.0026], ["F", "2i", 0.4993, 0.2557, 0.9967]], "relaxed_in": "r²SCAN+rVV10", "starting_structure": "a guess, made by putting other elements into another crystal's structure, and relaxing or resizing it with learned potentials"}}, "values": {"exfoliation_energy_meV_per_Å2": 17.5, "exfoliation_energy_meV_per_atom": 34, "layer_band_gap_eV": 1.85, "layer_gap_is_direct": false, "layer_least_direct_gap_eV": 1.98, "layer_valence_top_at": "a point 0.2 of the way from Γ to Y", "layer_conduction_bottom_at": "Y", "layer_band_gap_hse06_eV": 2.41, "layer_ionisation_energy_eV": 6.01, "layer_electron_affinity_eV": 4.16, "layer_magnetic_order": "none", "layer_thickness_between_outermost_nuclei_Å": 10.49, "layer_strain_when_freed_percent": {"least": -0.6, "greatest": 0.3}, "layer_spacing_in_the_crystal_Å": 13.4, "shortest_contact_between_layers_Å": 3.54}, "ground_state": {"method": "r²SCAN+rVV10", "program": "dft", "energy_above_hull_meV_per_atom": 0, "magnetic_order": "none"}, "notes_on_the_results": {"notes": ["Where the edges lie is less sure than the gap, since other valleys may come close.", "In HSE06, by the DFT code, at the same positions and without spin–orbit coupling, the layer's gap is 2.41 eV, indirect by 0.12 eV. The crystal's gap in HSE06 is 2.18 eV.", "The shortest contact between the crystal's layers is As–Se, which may be partly a chemical bond, unlike those in the van der Waals crystals of our tests."]}, "run_times": {"this_property": ["r²SCAN+rVV10 single point, 11 runs (20 atoms): from 8 s to 12 s (both of those: 32 k-points) on 16 vCPUs (AMD EPYC), summing to 2.0 min.", "r²SCAN+rVV10 single point (20 atoms, 16 k-points, cell with vacuum): 34 s on 4 vCPUs (AMD EPYC).", "r²SCAN+rVV10 relaxation in a fixed cell, 5 runs (20 atoms, 16 k-points, cell with vacuum): from 15 s (4 steps) to 25 s (7 steps) on 16 vCPUs (AMD EPYC), summing to 97 s.", "r²SCAN+rVV10 single point with band energies, 6 runs (20 atoms, 16 k-points, cell with vacuum): from 15 s (bands at 20 k-points) to 31 s (bands at 60 k-points) on 16 vCPUs (AMD EPYC), summing to 2.3 min.", "HSE06 single point with band energies, 2 runs (20 atoms): 27 s (9 k-points, bands at 3 k-points, cell with vacuum) and 46 s (24 k-points, bands at 5 k-points) on 32 vCPUs (AMD EPYC).", "Together these used 2.2 vCPU-hours."]}}